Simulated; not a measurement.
{"formula": "CaBr2", "space_group": "Pnnm", "property": "the formation energy and the cohesive energy", "method": {"name": "the RPA on formation and cohesion, starting from the crystal as relaxed in r²SCAN+rVV10", "program": "VASP 6.6.1", "as_run": ["VASP calculated the energy by the RPA, with exact exchange, on r²SCAN's orbitals, for the structure that r²SCAN+rVV10 relaxed, and moved no atom."], "by_quantity": ["formation energy, cohesive energy: RPA"], "in_general": "Exact exchange plus correlation in the random-phase approximation (RPA), on r²SCAN's orbitals, for the relaxed crystal, its elements and most free atoms, without vibrations. It takes metals and magnets. In our tests it missed 41 measured formation enthalpies by 0.05 eV per atom on average, and r²SCAN by 0.07. Twelve light insulators' cohesive energies were 0.1 to 0.4 eV per atom below the measurements in Goldzak et al. (2022). VASP gives the exchange and correlation energies. In a second check, our DFT code repeats them for the crystal and most elements, but no free atom. Our own scripts combine and extrapolate runs with several cutoffs, k-meshes, boxes and frozen cores.", "caveats": ["The error is judged from the changes with the k-mesh and from tests against a second program. The cohesive energy's error also has an allowance for the free atoms, which is largest, and partly a guess, for an open d shell. Both errors leave out the RPA's own error.", "The RPA's orbitals, r²SCAN's and not PBEsol's, were chosen here partly because they matched measured energies and volumes slightly better, in tests that may have included this crystal."]}, "notes": ["VASP calculated the energy by the RPA, with exact exchange, on r²SCAN's orbitals, for the structure that r²SCAN+rVV10 relaxed, and moved no atom.", "The error is judged from the changes with the k-mesh and from tests against a second program. The cohesive energy's error also has an allowance for the free atoms, which is largest, and partly a guess, for an open d shell. Both errors leave out the RPA's own error. Between two forms of one formula the elements cancel, which usually leaves an error of 0.01 to 0.025 eV per atom. The calculations went as far as 24 k-points for CaBr₂, with reduced cutoffs on the finest mesh."], "values": {"formation_energy_by_the_RPA_in_eV_per_atom": -2.32, "cohesive_energy_by_the_RPA_in_eV_per_atom": 3.61}, "structure": {"cell": {"a": 6.497, "b": 6.896, "c": 4.299}, "sites": [["Ca", "2a", 0, 0, 0], ["Br", "4g", 0.2562, 0.3432, 0]], "relaxed_in": "r²SCAN+rVV10", "starting_structure": "a measured one from the Crystallography Open Database"}, "notes_on_the_results": {"notes": ["Formation energy by the RPA: −2.32 ± 0.03 eV per atom, from fcc Ca (space group Fm-3m) and solid Br₂ (space group Cmce), whose energies were found beforehand. Solid Ca and Br are as r²SCAN+rVV10 relaxed them.", "r²SCAN+rVV10 itself gives a formation energy of −2.292 eV per atom.", "Cohesive energy by the RPA: 3.61 ± 0.05 eV per atom, from free atoms, without zero-point motion. For comparison, it gives 1.56 for fcc Ca and 1.17 for solid Br₂, in eV per atom.", "r²SCAN+rVV10 itself gives a cohesive energy of 4.02 eV per atom. On the same structure as the RPA, exact exchange alone gives 2.9 eV per atom. All of these leave out spin–orbit coupling, which lowers a free atom of Br, whose shell is open. That alone would make a measured cohesive energy lower, by up to about 0.10 eV per atom."], "on_the_method": {"uncertainty_of_the_calculation": {"formation energy": "0.03 eV per atom", "cohesive energy": "0.05 eV per atom"}}}, "run_times": {"this_calculation": ["Choice of k-meshes: 1 s on 4 vCPUs (AMD EPYC).", "VASP, r²SCAN ground state, 7 runs (6 atoms): from 11 s (6 k-points) to 62 s (432 k-points) on 16 vCPUs, summing to 2.4 min.", "VASP, RPA@r²SCAN total energy with its ground state (6 atoms, 2×2×2 k-mesh, 400 eV cutoff, all bands, 267 eV response cutoff): 17 min on 32 vCPUs (AMD EPYC).", "VASP, RPA@r²SCAN total energy at reduced cutoffs with its ground state, 2 runs (6 atoms, 320 eV cutoff, bands to 220 eV, 150 eV response cutoff): 5.1 min (2×2×2 k-mesh) and 6.8 min (12 k-points) on 16 vCPUs (AMD EPYC).", "VASP, RPA@r²SCAN total energy at reduced cutoffs with its ground state (6 atoms, 24 k-points, 320 eV cutoff, bands to 220 eV, 150 eV response cutoff): 8.4 min on 32 vCPUs (Intel Xeon).", "Together these used 18 vCPU-hours."]}}